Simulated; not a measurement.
{"formula": "C2H4LiNaO5", "space_group": "P-1", "property": "Bader charges", "method": {"name": "r²SCAN+rVV10, with Bader's analysis of the density", "program": "our DFT code", "known_error": "In our tests on over 100 crystals, our DFT code's and VASP's mean charges of an element differed by 0.01 e in the median, and by about 0.3 e at most, in perchlorates, where our DFT code's match a calculation with all the electrons."}, "notes": ["Sites are numbered by element in the order of the structure's list, and are given only where an element's atoms differ by 0.05 e or more.", "A Bader charge is not an oxidation state: in a salt it's usually smaller, and in an alloy it also counts how the atoms share the space.", "Our own script averages the atoms' charges, and gives any maximum of the density on a bond between two like atoms of a non-metal or metalloid to those atoms.", "The remaining notes are on the crystal's structure and ground state.", "The gap in r²SCAN+rVV10 is typically 20 to 30% too narrow, by our tests."], "structure": {"cell": {"a": 6.812, "b": 8.094, "c": 10.184, "alpha": 110.53, "beta": 96.58, "gamma": 91.93}, "sites": [["Na", "2i", 0.0967, 0.3531, 0.3503], ["Na", "2i", 0.4086, 0.6396, 0.647], ["Li", "2i", 0.2141, 0.9297, 0.8557], ["Li", "2i", 0.3229, 0.6287, 0.2029], ["H", "2i", 0.0393, 0.8888, 0.5053], ["H", "2i", 0.0696, 0.9326, 0.2618], ["H", "2i", 0.1322, 0.0341, 0.1647], ["H", "2i", 0.1321, 0.4702, 0.8761], ["H", "2i", 0.3068, 0.2939, 0.973], ["H", "2i", 0.3276, 0.0814, 0.4851], ["H", "2i", 0.4363, 0.0585, 0.7287], ["H", "2i", 0.4495, 0.0232, 0.1689], ["C", "2i", 0.0996, 0.7675, 0.4373], ["C", "2i", 0.2002, 0.6075, 0.9105], ["C", "2i", 0.2964, 0.2571, 0.0668], ["C", "2i", 0.3766, 0.2176, 0.5592], ["O", "2i", 0.041, 0.0346, 0.2326], ["O", "2i", 0.1271, 0.7601, 0.3155], ["O", "2i", 0.1336, 0.6511, 0.4898], ["O", "2i", 0.1833, 0.6793, 0.8177], ["O", "2i", 0.2667, 0.0946, 0.0456], ["O", "2i", 0.285, 0.6783, 0.034], ["O", "2i", 0.3157, 0.3792, 0.186], ["O", "2i", 0.3689, 0.3389, 0.5094], ["O", "2i", 0.4352, 0.9548, 0.7596], ["O", "2i", 0.4353, 0.237, 0.6857]], "relaxed_in": "r²SCAN+rVV10", "starting_structure": "a calculated one from the Materials Project"}, "values": {"mean_charges_e": {"Na": 0.89, "Li": 0.9, "H": 0.34, "C": 1.73, "O": -1.32}, "charges_of_unlike_sites_e": {"H1": 0.03, "H2": 0.64, "H3": 0.62, "H4": 0.05, "H5": 0.07, "H6": 0.04, "H7": 0.65, "H8": 0.62}, "mean_basin_volumes_Å3": {"Na": 8.2, "Li": 3.0, "H": 4.2, "C": 6.2, "O": 17.9}}, "ground_state": {"method": "r²SCAN+rVV10", "program": "our DFT code", "energy_above_hull_meV_per_atom": 85, "magnetic_order": "none"}, "run_times": {"this_property": ["Our DFT code, r²SCAN+rVV10 single point with Bader charges (52 atoms, 96 k-points): 41 s on 16 vCPUs (AMD EPYC)."]}}